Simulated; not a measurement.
{"formula": "K2ZnTiSe4", "space_group": "I-4", "property": "spin–orbit splittings at the band edges", "method": {"name": "r²SCAN with spin–orbit coupling", "program": "dft", "known_error": "In our tests on 11 semiconductors with no atom heavier than tellurium, r²SCAN's split-off energies were typically 5% under the measured ones (in Carrier and Wei, arXiv:cond-mat/0403409), while its gaps are usually too narrow, and its spin splittings have had only one test against measurement (Sakano et al., arXiv:1205.3005)."}, "notes": ["The bands, and so the gap, were made self-consistent with spin–orbit coupling, with no atom moved.", "Coordinates of k are in the reciprocal axes of the conventional cell.", "The remaining notes are on the crystal's structure and ground state.", "The gap in r²SCAN+rVV10 is typically 20 to 30% too narrow, by our tests."], "structure": {"cell": {"a": 7.276, "c": 8.808}, "sites": [["K", "2a", 0, 0, 0], ["K", "2c", 0, 0.5, 0.25], ["Zn", "2b", 0, 0, 0.5], ["Ti", "2d", 0, 0.5, 0.75], ["Se", "8g", 0.1582, 0.2606, 0.6176]], "relaxed_in": "r²SCAN+rVV10", "starting_structure": "a calculated one from the Alexandria database"}, "values": {"r²SCAN_gap_without_the_coupling_eV": 1.63, "r²SCAN_gap_with_the_coupling_eV": 1.61, "valence_top_at": "near k = (0.48, 0.48, 0.5)", "conduction_bottom_at": "zone-boundary point k = (0, 0, 1)", "valence_spin_splitting_meV": 9, "conduction_spin_splitting_meV": 0, "conduction_spin_splitting_coefficient_α_eV_Å": "under 0.05"}, "ground_state": {"method": "r²SCAN+rVV10", "program": "dft", "energy_above_hull_meV_per_atom": 71, "magnetic_order": "none"}, "notes_on_the_results": {"notes": ["Without the coupling, neither edge is a threefold level that lies clear of the other bands, so no split-off energy is given.", "Spins at the valence edge: the band's two branches lie 8.7 meV apart. The edge is a valley away from the k-points at which time reversal makes them meet, so it has no linear coefficient. Of such points the band comes nearest to the edge at the zone-boundary point k = (0.5, 0.5, 0), 157 meV lower, near which its branches part by 2αk, with α of 0.59 eV Å roughly along [1 −3 0] and 0.06 across it.", "Spins at the conduction edge: the band's two branches lie within 1 meV of each other. Near the zone-boundary point k = (0, 0, 1) they have no splitting that is linear in k, or one with a coefficient under 0.05 eV Å. The fit gives about 0.022, which is too small to be resolved here."]}, "run_times": {"this_property": ["r²SCAN single point, 2 runs (8 atoms): 5 s (4×4×4 k-mesh) and 8 s (192 k-points) on 4 vCPUs (AMD EPYC).", "r²SCAN single point with band energies, 4 runs (8 atoms, 4×4×4 k-mesh): from 6 s (bands at 16 k-points) to 10 s (bands at 42 k-points) on 4 vCPUs (AMD EPYC), summing to 30 s.", "r²SCAN+SOC single point with band energies (8 atoms, 4×4×4 k-mesh, with a search for the band edges over many further k-points): 12 s on 16 vCPUs (AMD EPYC).", "Together these used 6.1 vCPU-minutes."]}}